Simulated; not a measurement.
{"formula": "Ca3SeS2", "space_group": "P-3m1", "property": "point defect", "of": {"defect": "interstitial S"}, "method": {"name": "r²SCAN supercell at one k-point, searched from several starting structures in PBEsol, corrected for its size, and set against HSE06's band edges", "program": "VASP 6.6.1, with our DFT code for the band edges and the permittivity, and pydefect 0.10.1 for the correction"}, "notes": ["Charges from +2 to −2 were calculated, in a supercell of 54 atoms whose images lie 12.2 Å apart. There, at one mean-value k-point, away from Γ, VASP relaxed 16 defect structures with PBEsol, and then, with r²SCAN, the best at each charge that the defect held. A relaxation stops, often at its first step in the second functional, once it is predicted to gain under 4 meV more in the first or 8 meV in the second, and that gain is counted. One that runs out of steps may have up to 50 meV left. The size correction (after Kumagai and Oba) uses a static permittivity of 10.9 to 11.0 by axis.", "The remaining notes are on the crystal's structure and ground state.", "The gap in r²SCAN is typically 20 to 30% too narrow, by our tests."], "caution": "Some of these results are doubtful; see the notes after them.", "structure": {"cell": {"a": 4.083, "c": 10.008}, "sites": [["Ca", "1a", 0, 0, 0], ["Ca", "2d", "1/3", "2/3", 0.3255], ["Se", "1b", 0, 0, 0.5], ["S", "2d", "1/3", "2/3", 0.8372]], "relaxed_in": "r²SCAN", "starting_structure": "a calculated one from the Open Quantum Materials Database"}, "values": {"host_band_gap_eV": 3.11, "stable_charges": [2, 0, -2], "further_charges_may_be_stable": true, "transition_levels": [{"charges": "+2/0", "above_valence_band_eV": 0.17, "below_conduction_band_eV": 2.94}, {"charges": "0/-2", "above_valence_band_eV": 3.04, "below_conduction_band_eV": 0.07}], "formation_energy_with_fermi_level_at_valence_band_top_eV": {"+2": 1.6, "+1": 1.78, "0": 1.94, "-2": 8.03}, "formation_energy_with_fermi_level_in_mid_gap_eV": 1.94, "growth_for_these_energies": {"favours_the_defect": "most", "chemical_potentials_from_elements_at_0_K_eV": {"S": -0.27}, "in_equilibrium_with": ["the phases into which the crystal would decompose, in its place", "elemental Se", "solid CaS from the Materials Project", "solid CaSe from the Materials Project"]}, "opposite_growth": {"chemical_potentials_from_elements_at_0_K_eV": {"S": -4.92}, "in_equilibrium_with": ["the phases into which the crystal would decompose, in its place", "elemental Ca", "solid CaS from the Materials Project"], "adds_to_formation_energy_eV": 4.65}}, "ground_state": {"method": "r²SCAN", "program": "our DFT code", "energy_above_hull_meV_per_atom": 7, "magnetic_order": "none"}, "notes_on_the_results": {"notes": ["Aligned by the mean electrostatic potential, HSE06's valence-band top lies 0.34 eV below r²SCAN's, and its conduction-band bottom 0.21 eV above r²SCAN's, whose gap is 2.57 eV with the supercell's settings. Unless it is said below, a deep level stays put while those edges move, so its depth changes by that edge's shift.", "The level (+2/0) takes more than one electron at once, but there the charge +1 lies 0.01 eV higher, so near that a negative U isn't shown. The level (0/−2) takes more than one electron at once (negative U), and there the charge −1 lies 0.41 eV higher with its hole self-trapped (and its self-interaction taken out).", "At a charge of −2, it has 4 Ca at 2.53 Å, 3 S at 2.95 to 2.97 Å and 1 Se at 2.99 Å. At a charge of 0, it has 1 S at 2.08 Å, and one S atom has moved 1.0 Å away from it. At a charge of +2, it has 3 Se at 2.37 to 2.58 Å and 1 Ca at 2.56 Å.", "These energies put the crystal 7 meV per atom above its competing phases of other formulas, which is within the functional's error, so it is taken as level with them, which narrows the chemical potentials' range or fixes them. From its element at 0 K, whatever else that would form, it costs 0.27 eV less.", "The following capture's numbers are only for information, and aren't settled, since one of its two states is never stable. At a charge of −1 the defect can capture an electron from the conduction-band bottom, which frees 0.48 eV. The atoms then move, by 4.1 amu^½ Å in mass-weighted distance, and give 0.67 eV to phonons, which is more than that, so it gives off no light. Of that relaxation, 0.17 eV is the correction for the cell's size, mostly for the ions' polarisation beyond it. The motion and its forces are only those within the cell. By the forces that set off that motion, the phonons' mean energy is 28 meV, and so the Huang–Rhys factor is 24. The two states' parabolas cross 0.01 eV up, which is the classical barrier to capture without light. Any error in HSE06's gap passes into these energies. This capture is at the level (−1/−2), 2.63 eV above the valence-band top and 0.48 eV below the conduction-band bottom. That isn't among the levels above, since the state at a charge of −1 misses being stable by 0.41 eV where it comes nearest. In that state the hole traps itself. 34% of its orbital is on one Se, with 32% on one S and 6% on one Ca, up to 5.4 Å away. The Se's 6 bonds to Ca, of 2.73 to 3.29 Å, lengthen by between 0.00 and 0.25 Å.", "That near the valence-band top, and at so high a charge, (+2/0) may not lie in the gap at all, given the error of the correction for the cell's size. That near the conduction-band bottom, and at so high a charge, (0/−2) may not lie in the gap at all, given the error of the correction for the cell's size.", "With the Fermi level at the valence-band top, the formation energy is 5.40 eV at a charge of −1. By these runs that charge is never stable.", "The level (+2/0) lies inside r²SCAN's own valence band, and would leave the gap if it moved with that edge to HSE06's. The level (0/−2) lies inside r²SCAN's own conduction band, and would leave the gap if it moved with that edge to HSE06's. Only its likeliest places were calculated, so a lower one may have been missed. Only the nearest neighbours are listed, so longer bonds may be left out. HSE06 often makes so wide a gap too narrow, by a few tenths of an eV or, in the widest, by over 2 eV, so levels may lie further from one edge or both than is given, and one just inside the true gap may be missed. The edges' error also passes into the formation energies of charged states, and of those with a shallow or localised carrier."], "on_the_method": {"known_error": "This sort of defect wasn't checked systematically, but donors' levels deeper than 0.1 eV were 0.4 eV from measured ones on average, and anion vacancies' 0.6 eV; formation energies were 0.5 eV off for Schottky and Frenkel pairs, nearly all in halides, and a like calculation of neutral oxygen vacancies was 0.8 eV off."}}, "run_times": {"this_property": ["Our DFT code, r²SCAN single point (6 atoms, 72 k-points): 5 s on 4 vCPUs (Intel Xeon).", "Our DFT code, HSE06 single point (6 atoms, 72 k-points): 17 s on 16 vCPUs (AMD EPYC).", "Our DFT code, r²SCAN single point with band energies (6 atoms, 144 k-points, bands at 4 k-points): 5 s on 4 vCPUs (Intel Xeon).", "Our DFT code, r²SCAN DFPT Γ-point phonons, permittivity and Born charges with their ground state (6 atoms, 72 k-points, further k-points of its own for the field's response): 41 s on 4 vCPUs (Intel Xeon).", "pydefect, finite-size charge corrections, 24 runs: 2 to 3 s each on 4 vCPUs, summing to 50 s.", "Its runs, timed or not, include those on the perfect crystal, and any on an element, but not those behind its hull of competing phases."]}}